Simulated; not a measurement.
{"formula": "Sc4Ni3Rh", "space_group": "Pmmm", "property": "Bader charges", "method": {"name": "r²SCAN, with Bader's analysis of the density", "program": "our DFT code", "known_error": "In our tests on over 100 crystals, our DFT code's and VASP's mean charges of an element differed by 0.01 e in the median, and by about 0.3 e at most, in perchlorates, where our DFT code's match a calculation with all the electrons."}, "notes": ["Sites are numbered by element in the order of the structure's list, and are given only where an element's atoms differ by 0.05 e or more.", "A Bader charge is not an oxidation state: in a salt it's usually smaller, and in an alloy it also counts how the atoms share the space.", "Our own script averages the atoms' charges, and gives any maximum of the density on a bond between two like atoms of a non-metal or metalloid to those atoms.", "Electrons between the atoms, as in an electride, count as an atom's unless the density has a maximum there."], "structure": {"cell": {"a": 3.138, "b": 4.495, "c": 8.998}, "sites": [["Sc", "1a", 0, 0, 0], ["Sc", "1c", 0, 0, 0.5], ["Sc", "2r", 0, 0.5, 0.2457], ["Ni", "1f", 0.5, 0.5, 0], ["Ni", "2s", 0.5, 0, 0.2511], ["Rh", "1h", 0.5, 0.5, 0.5]], "relaxed_in": "r²SCAN", "starting_structure": "a calculated one from the Alexandria database"}, "values": {"mean_charges_e": {"Sc": 1.51, "Ni": -1.43, "Rh": -1.74}, "charges_of_unlike_sites_e": {"Ni1": -1.5, "Ni2": -1.39}, "mean_basin_volumes_Å3": {"Sc": 10.7, "Ni": 20.2, "Rh": 23.6}}, "ground_state": {"method": "r²SCAN", "program": "our DFT code", "energy_above_hull_meV_per_atom": 8, "magnetic_order": "none"}, "run_times": {"this_property": ["Our DFT code, r²SCAN single point with Bader charges (8 atoms, 704 k-points): 30 s on 4 vCPUs (Intel Xeon)."]}}